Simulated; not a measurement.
{"formula": "CaGa5", "space_group": "I4/mmm", "property": "Bader charges", "method": {"name": "r²SCAN, with Bader's analysis of the density", "program": "our DFT code", "known_error": "In our tests on over 100 crystals, our DFT code's and VASP's mean charges of an element differed by 0.01 e in the median, and by about 0.3 e at most, in perchlorates, where our DFT code's match a calculation with all the electrons."}, "notes": ["Sites are numbered by element in the order of the structure's list, and are given only where an element's atoms differ by 0.05 e or more.", "A Bader charge is not an oxidation state: in a salt it's usually smaller, and in an alloy it also counts how the atoms share the space.", "Our own script averages the atoms' charges, and gives any maximum of the density on a bond between two like atoms of a non-metal or metalloid to those atoms.", "Electrons between the atoms, as in an electride, count as an atom's unless the density has a maximum there."], "values": {"mean_charges_e": {"Ca": 1.4, "Ga": -0.28}, "charges_of_unlike_sites_e": {"Ga1": -0.25, "Ga2": -0.47, "Ga3": -0.48, "Ga4": -0.09}, "mean_basin_volumes_Å3": {"Ca": 14.7, "Ga": 21.0}}, "structure": {"cell": {"a": 4.302, "c": 25.858}, "sites": [["Ca", "4e", 0, 0, 0.1492], ["Ga", "4d", 0, 0.5, 0.25], ["Ga", "4e", 0, 0, 0.3051], ["Ga", "4e", 0, 0, 0.4], ["Ga", "8g", 0, 0.5, 0.0473]], "relaxed_in": "r²SCAN", "starting_structure": "a calculated one, made by putting other elements into a structure from the Materials Project or the Crystallography Open Database and relaxing it with the learned potential PET-OMat"}, "ground_state": {"method": "r²SCAN", "program": "our DFT code", "energy_above_hull_meV_per_atom": 9, "magnetic_order": "none"}, "run_times": {"this_property": ["Our DFT code, r²SCAN single point with Bader charges (12 atoms, 400 k-points): 31 s on 4 vCPUs (AMD EPYC)."]}}